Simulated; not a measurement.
{"formula": "Hf2Pd2AlSb", "space_group": "I-42d", "property": "point defect", "of": {"defect": "C on Sb's site"}, "method": {"name": "r²SCAN supercell at one k-point, searched from several starting structures in PBEsol, corrected for its size, and set against HSE06's band edges", "program": "VASP 6.6.1, with our DFT code for the band edges and the permittivity, and pydefect 0.10.1 for the correction", "known_error": "Twenty-four acceptors' levels were 0.26 eV from measured ones on average, and mostly too deep; formation energies were 0.5 eV off for Schottky and Frenkel pairs, nearly all in halides, and a like calculation of neutral oxygen vacancies was 0.8 eV off."}, "notes": ["Charges from +1 to −1 were calculated, in a supercell of 60 atoms whose images lie 11.7 Å apart. There, at one mean-value k-point, away from Γ, VASP relaxed nine defect structures with PBEsol, and then, with r²SCAN, the best at each charge that the defect held. A relaxation stops, often at its first step in the second functional, once it is predicted to gain under 4 meV more in the first or 8 meV in the second, and that gain is counted. One that runs out of steps may have up to 50 meV left. The size correction (after Kumagai and Oba) uses a static permittivity of 22 to 23 by axis.", "This method can miss carriers that trap themselves on low-spin Co in its oxides, so it may miss one on Pd here, and a shallow level may in truth be deep.", "Only the nearest neighbours are listed, so longer bonds may be left out.", "The remaining notes are on the crystal's structure and ground state.", "In an intermetallic compound, boride, carbide or silicide of a transition metal, the gap in r²SCAN can be too wide as well as too narrow."], "values": {"host_band_gap_eV": 0.69, "stable_charges": [0, -1], "transition_levels": [{"charges": "0/-1", "above_valence_band_eV": 0.05, "below_conduction_band_eV": 0.64, "kind": "shallow acceptor"}], "formation_energy_with_fermi_level_at_valence_band_top_eV": {"0": 6.57, "-1": 6.61}, "formation_energy_with_fermi_level_in_mid_gap_eV": 6.27, "growth_for_these_energies": {"favours_the_defect": "most", "chemical_potentials_from_elements_at_0_K_eV": {"C": -1.76, "Sb": -0.8}, "in_equilibrium_with": ["solid Pd₂HfAl from the Materials Project", "solid PdAl from the Materials Project", "solid HfPd₃ from the Materials Project", "solid Hf₃CSb from Alexandria"]}}, "structure": {"cell": {"a": 6.245, "c": 12.492}, "sites": [["Hf", "8c", 0, 0, 0.2449], ["Pd", "8d", 0.2425, 0.25, 0.125], ["Al", "4a", 0, 0, 0], ["Sb", "4b", 0, 0, 0.5]], "relaxed_in": "r²SCAN", "starting_structure": "a calculated one from the Open Quantum Materials Database"}, "ground_state": {"method": "r²SCAN", "program": "our DFT code", "energy_above_hull_meV_per_atom": 0, "magnetic_order": "none"}, "notes_on_the_results": {"notes": ["Aligned by the mean electrostatic potential, HSE06's valence-band top lies 0.12 eV below r²SCAN's, and its conduction-band bottom 0.02 eV below r²SCAN's, whose gap is 0.59 eV with the supercell's settings. These values leave out spin–orbit coupling, which narrows the ground state's gap by 0.02 eV. Unless it is said below, a deep level stays put while those edges move, so its depth changes by that edge's shift.", "The level (0/−1) is shallow: no deeper state of its hole was found by a search that began in PBEsol, and a hydrogen-like model with a calculated band mass of 1.7 free-electron masses binds it by roughly 0.047 eV.", "At a charge of −1, it has 3 Hf at 2.27 to 2.44 Å and 3 Pd at 2.58 to 2.75 Å, where Sb had 4 Pd at 2.73 Å and 6 Hf at 3.12 to 3.19 Å (of which 3 Hf are now 3.80 to 4.01 Å away and 1 Pd is now 3.80 Å away), and lies 1.1 Å off the site."]}, "run_times": {"this_property": ["Our DFT code, r²SCAN single point (12 atoms, 36 k-points): 18 s on 4 vCPUs (Intel Xeon).", "Our DFT code, HSE06 single point with band energies (12 atoms, 75 k-points, bands at 5 k-points): 4.8 min on 16 vCPUs (Intel Xeon).", "Our DFT code, r²SCAN single point with band energies (12 atoms, 75 k-points, bands at 4 k-points): 27 s on 4 vCPUs (Intel Xeon).", "Our DFT code, r²SCAN DFPT Γ-point phonons, permittivity and Born charges with their ground state (12 atoms, 147 k-points, further k-points of its own for the field's response): 4.9 min on 16 vCPUs (Intel Xeon).", "pydefect, finite-size charge corrections, 7 runs: 2 s each on 4 vCPUs (Intel Xeon), summing to 14 s.", "Its runs, timed or not, include those on the perfect crystal, and any on an element, but not those behind its hull of competing phases."]}}